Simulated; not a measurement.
{"formula": "BiNiIO6", "space_group": "P-31c", "property": "orbital make-up of the electronic states", "method": {"name": "r²SCAN, with Löwdin's projections of the states", "program": "our DFT code", "known_error": "In our tests on 61 crystals, our DFT code and VASP agreed within 0.05 eV on a centre and 1 point on a share nine times in ten, but another choice of orbitals often changes a share by 10 to 60% of itself, and typically moves a centre by 0.1 eV, or by 0.3 for an early metal's d and 0.7 for a metal's p."}, "notes": ["Our DFT code projects the states on free atoms' orbitals, made orthogonal by Löwdin's method, and our own script averages over energy, so counts and shares are approximate.", "A shell's centre is the mean energy of the middle 80% of its filled states, over all its element's atoms, and its marks are the means around their 10% and 90% points. Its count includes its share of the bonds, so a formally empty shell has one too.", "What a shell has below the lowest energy that is counted, as in the 2s bands of N, O and F, is left out, so its count can be short.", "Energies are from the valence-band top, and states are counted down to −12 eV, or −17 for Bi 6s. A shell may have gaps between its marks, so its centre is a mean and needn't be a level. Weight in a distant band can pull a mark far out, and the centre too.", "The shares of the highest filled and the lowest empty state are means over any states that are degenerate with them. Those within 0.3 eV can differ, since a flatter band nearby can outweigh that state.", "The rest of the states lies in shells that aren't named, such as most elements' outer s, or in no orbital, as between the atoms. Most metals' empty p shells aren't projected on, so their neighbours' counts and shares take in part of that weight.", "These states are calculated without spin–orbit coupling, which would split Bi 6p and I 5p.", "The remaining notes are on the crystal's structure and ground state.", "With spin–orbit coupling a gap in r²SCAN is usually too narrow, so it needn't be nearer the real one than the gap without.", "r²SCAN can choose the wrong magnetic order, or give one to a crystal that really has none."], "caution": "The crystal's structure or ground state is in some doubt; see the notes after the results.", "values": {"filled_shells": {"Bi 6s": {"electrons_per_atom": 1.9, "centre_eV": -8.76, "lower_mark_eV": -11.6, "upper_mark_eV": -1.6}, "Bi 6p": {"electrons_per_atom": 1.1, "centre_eV": -5.0, "lower_mark_eV": -7.6, "upper_mark_eV": -2.3}, "Ni 3d": {"electrons_per_atom": 8.2, "centre_eV": -1.57, "lower_mark_eV": -4.5, "upper_mark_eV": -0.4}, "I 5p": {"electrons_per_atom": 1.4, "centre_eV": -7.29, "lower_mark_eV": -8.0, "upper_mark_eV": -5.1}, "O 2p": {"electrons_per_atom": 4.9, "centre_eV": -3.68, "lower_mark_eV": -7.0, "upper_mark_eV": -1.4}}, "shares_within_0.3_eV_of_the_valence_band_top_percent": {"O 2p": 48, "Ni 3d": 46, "Bi 6s": 3, "Bi 6p": 1, "the rest": 2}, "shares_within_0.3_eV_of_the_conduction_band_bottom_percent": {"O 2p": 42, "Bi 6p": 20, "Ni 3d": 9, "the rest": 28}, "shares_of_the_highest_filled_state_percent": {"O 2p": 56, "Ni 3d": 36, "Bi 6s": 6, "Bi 6p": 1, "the rest": 2}, "shares_of_the_lowest_empty_state_percent": {"O 2p": 39, "Bi 6p": 23, "Ni 3d": 10, "the rest": 28}}, "structure": {"cell": {"a": 5.196, "c": 9.91}, "sites": [["Bi", "2b", 0, 0, 0], ["Ni", "2c", "1/3", "2/3", 0.25], ["I", "2d", "2/3", "1/3", 0.25], ["O", "12i", 0.0216, 0.3784, 0.6422]], "relaxed_in": "r²SCAN", "starting_structure": "a calculated one from the Alexandria database"}, "ground_state": {"method": "r²SCAN", "program": "our DFT code", "energy_above_hull_meV_per_atom": 0, "magnetic_order": "antiferromagnetic"}, "notes_on_the_results": {"notes": ["The remaining notes are on the crystal's structure and ground state.", "The ground state's band edges weren't searched for again with spin–orbit coupling, so its gap with that may be too wide.", "Without a U, the gap in r²SCAN of a compound with moments on an open d shell can be several times too narrow."]}, "run_times": {"this_property": ["Our DFT code, r²SCAN single point with density of states (36 atoms, 45 k-points, 396-point k-mesh for the density of states, spin-polarised): 3.5 min on 16 vCPUs (Intel Xeon)."]}}